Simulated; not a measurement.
{"formula": "NaInTe2", "space_group": "I4/mcm", "property": "an insulator's quasiparticle gap, as photoemission measures it", "method": {"name": "G₀W₀, starting from the crystal as relaxed in r²SCAN+rVV10", "program": "dft", "settings": {"start": "HSE06"}, "as_run": ["G₀W₀ from HSE06, by the DFT code, on the structure that r²SCAN+rVV10 relaxed in the DFT code, with the screening's full dependence on frequency and without spin–orbit coupling or phonons."], "by_quantity": ["band gap, least direct gap: G₀W₀ from HSE06"], "in_general": "One step of many-body perturbation theory corrects a starting functional's band edges for screened exchange and correlation. Excitons, phonons and spin–orbit coupling, which usually lower absorption edges, are left out. Started from r²SCAN it averaged 0.1 eV above 24 simple solids' measured gaps, and started from HSE06 0.3, scattering by 0.2. From r²SCAN, shallow filled d levels left gaps too narrow, by 1.4 eV in CuCl and 0.5 in ZnO, probably partly because our basis is incomplete. The DFT code calculates the quasiparticle levels. Our own scripts extrapolate them in plane waves and k-points, interpolate the corrections onto the crystal's denser bands, and for heavy atoms may estimate spin–orbit coupling from its effect in r²SCAN."}, "notes": ["G₀W₀ from HSE06, by the DFT code, on the structure that r²SCAN+rVV10 relaxed in the DFT code, with the screening's full dependence on frequency and without spin–orbit coupling or phonons."], "caution": "Some of these results are doubtful; see the notes after them.", "values": {"band_gap_by_G₀W₀_from_HSE06_in_eV": 1.79, "least_direct_gap_by_G₀W₀_from_HSE06_in_eV": 2.0, "excess_of_the_least_direct_gap_over_the_band_gap_by_G₀W₀_from_HSE06_in_eV": 0.21}, "structure": {"cell": {"a": 8.279, "c": 7.198}, "sites": [["Na", "4a", 0, 0, 0.25], ["In", "4b", 0, 0.5, 0.25], ["Te", "8h", 0.1855, 0.6855, 0]], "relaxed_in": "r²SCAN+rVV10", "starting_structure": "a measured one from the Crystallography Open Database"}, "notes_on_the_results": {"notes": ["Band gap by G₀W₀: 1.79 eV, indirect, from a point near k = (0.19, 0.19, 0) to the zone-boundary point k = (1, 0, 0). The least direct gap is 2.00 eV, at the zone-boundary point k = (1, 0, 0). Here k is in the reciprocal axes of the conventional cell.", "In HSE06, G₀W₀'s two edge states lie 1.35 eV apart. With bare exact exchange in place of HSE06's exchange and correlation they would lie 6.1 eV apart, so screening takes back 4.3 eV. The quasiparticles' weights Z are 0.78 at the top and 0.80 at the bottom.", "Convergence: 64 k-points, with the screening and the empty bands cut off at 100 eV, give an unconverged 1.72 eV. Extrapolating the mesh, from 32 and 64 points, changes that by 0.00 eV. Extrapolating the basis, by runs with harder PAW files and cutoffs of up to 260 eV on a coarser mesh, from r²SCAN, and by a remainder that is fitted to higher cutoffs in small cells, changes it by +0.06 eV. An edge lies between the mesh's points, where the correction is interpolated. The numerical error is about ±0.06 eV, mostly from the basis.", "Spin–orbit coupling narrows r²SCAN's gap by 0.07 eV."], "on_the_method": {"caveats": ["An edge lies between the mesh's points, where the correction is interpolated. The numerical error is about ±0.06 eV, mostly from the basis."], "uncertainty_of_the_calculation": {"band gap": "0.06 eV"}}}, "run_times": {"this_calculation": ["G₀W₀@HSE06 quasiparticle energies with their ground state, 2 runs (8 atoms, 614 bands, 100 eV screening cutoff): 52 s (32 k-points) and 82 s (4×4×4 k-mesh) on 16 vCPUs (Intel Xeon).", "G₀W₀@r²SCAN quasiparticle energies with their ground state, 3 runs (8 atoms, 4 k-points): from 11 s (614 bands, 100 eV screening cutoff) to 34 s (1,249 bands, 165 eV screening cutoff) on 4 vCPUs (AMD EPYC), summing to 64 s.", "G₀W₀@r²SCAN quasiparticle energies with their ground state (8 atoms, 4 k-points, 2,410 bands, 260 eV screening cutoff): 28 s on 16 vCPUs (AMD EPYC).", "r²SCAN single point, 2 runs (8 atoms): 9 s (45 k-points) and 10 s (192 k-points) on 4 vCPUs.", "r²SCAN single point with band energies, 3 runs (8 atoms, 5×5×5 k-mesh): from 6 s (bands at 1 k-point) to 16 s (bands at 59 k-points) on 4 vCPUs, summing to 30 s.", "r²SCAN+SOC single point with band energies (8 atoms, 4×4×4 k-mesh, with a search for the band edges over many further k-points): 6 s on 16 vCPUs (AMD EPYC).", "Together these used 52 vCPU-minutes."]}}